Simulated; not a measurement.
{"formula": "Fe7Ir", "space_group": "I4/mmm", "property": "Bader charges", "method": {"name": "r²SCAN, with Bader's analysis of the density", "program": "our DFT code", "known_error": "In our tests on over 100 crystals, our DFT code's and VASP's mean charges of an element differed by 0.01 e in the median, and by about 0.3 e at most, in perchlorates, where our DFT code's match a calculation with all the electrons."}, "notes": ["Sites are numbered by element in the order of the structure's list, and are given only where an element's atoms differ by 0.05 e or more.", "A Bader charge is not an oxidation state: in a salt it's usually smaller, and in an alloy it also counts how the atoms share the space.", "Our own script averages the atoms' charges, and gives any maximum of the density on a bond between two like atoms of a non-metal or metalloid to those atoms.", "Electrons between the atoms, as in an electride, count as an atom's unless the density has a maximum there.", "The values leave out spin–orbit coupling.", "The remaining notes are on the crystal's structure and ground state.", "The magnetic orders were compared without spin–orbit coupling, which is strong on Ir, and can change which is lowest.", "r²SCAN can give a metal moments that are too large, or that the real one lacks, and can choose the wrong order."], "structure": {"cell": {"a": 4.115, "c": 11.546}, "sites": [["Fe", "2a", 0, 0, 0], ["Fe", "4e", 0, 0, 0.2481], ["Fe", "8g", 0, 0.5, 0.1281], ["Ir", "2b", 0, 0, 0.5]], "relaxed_in": "r²SCAN", "starting_structure": "a calculated one from the Alexandria database"}, "values": {"mean_charges_e": {"Fe": 0.18, "Ir": -1.25}, "charges_of_unlike_sites_e": {"Fe1": 0.25, "Fe2": 0.04, "Fe3": 0.23}, "mean_basin_volumes_Å3": {"Fe": 11.3, "Ir": 18.7}}, "ground_state": {"method": "r²SCAN", "program": "our DFT code", "energy_above_hull_meV_per_atom": 0, "magnetic_order": "ferromagnetic"}, "run_times": {"this_property": ["Our DFT code, r²SCAN single point with Bader charges (8 atoms, 864 k-points, spin-polarised): 74 s on 4 vCPUs (AMD EPYC)."]}}